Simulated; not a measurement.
{"material": "amorphous Hf₆₁Ta₁₇Zr₁₇Pb₅ oxide", "nominal_atomic_percent": {"Hf": 20.1, "O": 67.05, "Pb": 1.65, "Ta": 5.6, "Zr": 5.6}, "how_its_cells_were_made": "The learned potential PET-MAD-S 1.6 cooled 6 melts of about 100 atoms (starting temperature 4300 to 4500 K) at 95 to 98 K/ps, with its pressure corrected to DFT's, to 45% of their starting temperature, and then to 300 K in a few ps. VASP, in r²SCAN+rVV10 without spin, then relaxed each glass's atoms and volume at 0 K. Springs kept the hot anions from pairing. So fast a quench leaves more disorder than a real glass has, and the composition may really crystallise or unmix.", "cell": "Number 6 of 6. One cell's values scatter about the glass's.", "atoms_in_the_cell": {"Hf": 20, "O": 67, "Pb": 2, "Ta": 6, "Zr": 5}, "structure": {"method": "A learned potential's quench, last relaxed in r²SCAN+rVV10 by our DFT code.", "cubic_cell_side_angstrom": 10.798, "positions_angstrom": {"Hf": [[5.96, 1.41, 1.48], [7.33, 10.35, 6.8], [10.0, 5.03, 6.69], [8.99, 1.41, 9.67], [1.37, 3.28, 4.78], [4.99, 7.15, 1.18], [3.03, 9.47, 2.16], [3.85, 4.6, 7.57], [6.11, 2.28, 8.3], [7.64, 2.38, 4.62], [1.95, 9.21, 9.98], [10.49, 0.75, 6.51], [9.38, 5.33, 3.52], [4.48, 4.03, 3.73], [3.48, 0.39, 7.59], [7.84, 8.23, 3.72], [5.18, 10.2, 10.19], [8.64, 10.62, 1.66], [6.71, 5.17, 5.99], [1.15, 2.97, 8.11]], "O": [[3.25, 2.47, 4.74], [6.46, 3.95, 4.12], [0.82, 7.8, 0.16], [9.36, 7.14, 4.28], [3.4, 7.45, 2.58], [3.59, 3.04, 0.74], [0.55, 8.69, 8.51], [9.32, 10.52, 10.57], [9.93, 4.21, 0.52], [2.25, 7.47, 5.35], [8.73, 8.56, 1.72], [9.31, 3.24, 3.17], [6.18, 7.93, 2.52], [7.43, 1.16, 2.92], [0.15, 6.12, 2.29], [0.3, 5.13, 4.75], [7.38, 8.55, 7.89], [6.39, 3.4, 1.07], [0.43, 1.4, 4.64], [1.69, 1.17, 7.19], [1.28, 2.91, 2.57], [3.66, 8.69, 0.31], [5.25, 3.96, 9.11], [9.34, 9.92, 3.63], [2.65, 3.81, 9.13], [10.46, 1.54, 8.44], [4.26, 2.28, 7.49], [5.95, 1.13, 5.27], [4.6, 10.01, 3.38], [10.67, 3.04, 6.36], [2.62, 4.89, 3.72], [8.3, 6.06, 7.39], [6.73, 10.42, 0.86], [2.16, 3.97, 6.58], [8.92, 7.17, 9.77], [8.4, 5.74, 1.73], [7.94, 3.41, 9.46], [7.7, 0.98, 8.29], [4.77, 2.13, 2.93], [0.78, 2.19, 0.1], [1.66, 10.36, 0.77], [6.96, 9.34, 5.12], [8.59, 2.1, 0.81], [5.86, 8.17, 10.2], [3.89, 5.92, 10.56], [9.32, 9.92, 7.19], [2.31, 0.42, 3.1], [6.83, 6.7, 4.73], [5.57, 6.03, 7.62], [4.63, 4.8, 5.65], [5.8, 1.44, 10.19], [5.5, 10.64, 8.05], [4.88, 5.21, 2.0], [2.94, 9.03, 7.96], [8.6, 4.48, 5.28], [3.23, 0.1, 9.58], [0.57, 9.87, 5.57], [10.77, 4.58, 8.51], [2.58, 6.3, 7.96], [3.6, 10.46, 5.74], [10.46, 0.77, 2.15], [1.26, 8.8, 3.08], [6.61, 5.59, 10.64], [10.77, 6.93, 6.84], [4.19, 0.32, 1.11], [8.59, 1.05, 5.78], [6.89, 3.22, 6.7]], "Pb": [[1.43, 5.3, 10.34], [4.9, 8.1, 4.86]], "Ta": [[4.77, 4.32, 0.13], [0.4, 10.4, 3.79], [10.42, 2.65, 1.66], [1.79, 7.73, 7.13], [7.97, 4.21, 0.36], [4.29, 0.81, 4.43]], "Zr": [[9.44, 8.05, 7.95], [2.36, 1.49, 1.22], [1.66, 6.63, 3.57], [9.81, 7.21, 0.83], [6.8, 6.89, 8.95]]}}, "density": {"method": "The volume that VASP's r²SCAN+rVV10 gave after the learned potential's quench.", "known_error": "It was 4% from the measured density (root mean square) in 45 oxide glasses and dense films.", "g_per_cm3": 8.7}, "thermal_conductivity": {"method": "Calculated by the harmonic theory of Allen and Feldman, in r²SCAN+rVV10 without spin, by our plane-wave PAW DFT code. That relaxed the cell's atoms again at its volume, to 0.003 eV/Å, and found its force constants by perturbation theory, at 500 eV and Γ. They were interpolated to 4×4×4 wavevectors, with the long-ranged forces of the Born charges. A mode's diffusivity sums its couplings to the others by the heat flux, and we gave that sum's delta function a Gaussian's standard deviation of 1.1 meV, which is four spacings of the lower half of the modes. The modes have Bose–Einstein statistics, and the structure is frozen at every temperature. Anharmonicity, the long free paths of sound waves, any electrons' heat and a film's interfaces are left out.", "known_error": "It usually reads low, and it failed its check on films. For about 55 bulk oxide glasses at room temperature, it gave a median 0.8 of the measured value, and 0.65 to 1.1 for eight in ten. About a quarter of those were measured as diffusivities, which we multiplied by our own heat capacities. For 19 oxide and nitride films the median was 0.8 too, but that range was 0.5 to 1.6, and it predicted the changes between one laboratory's films no better than assuming none. In–Zn and In–Ga–Zn oxides read 0.45 to 0.75, and no oxide of Hf or Zr could be checked. Other temperatures are nearly unchecked, and the cold values can be much lower still, as Si₃N₄'s was at 100 K.", "at_300_k_w_per_m_k": 0.813, "along_x_y_and_z_at_300_k_w_per_m_k": [0.811, 0.812, 0.814], "by_temperature_w_per_m_k": {"100 K": 0.39, "150 K": 0.544, "200 K": 0.663, "250 K": 0.75, "300 K": 0.813, "400 K": 0.892, "500 K": 0.936, "600 K": 0.963}}, "dielectric_response": {"method": "Perturbation theory in r²SCAN+rVV10 by our DFT code, on a shifted 2×2×2 mesh, with the ions' part from the harmonic modes at Γ. One soft mode can dominate that part in a cell.", "known_error": "These weren't themselves checked against measurements. In 356 oxide cells both constants were a median 2% above those of a method in VASP, whose static constant erred by about 25% against measured oxides. That one was 1.6 to 1.8 times too high for five of nine films with much La or Zr, and only 0.4 to 0.6 of the four highest measured constants, those of Nb₂O₅, SrTa₂O₆, LaLuO₃ and a bismuth borate.", "electronic_dielectric_constant": 4.6, "static_dielectric_constant": 23.6, "mean_born_charges_e": {"Hf": 5.13, "O": -2.54, "Pb": 3.3, "Ta": 5.79, "Zr": 5.31}}, "run_times": ["r²SCAN+rVV10 relaxation, perturbation theory with a field and Allen–Feldman sums in our DFT code (100 atoms): 850 s on 16 vCPUs (AMD EPYC)."]}